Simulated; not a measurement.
{"formula": "Sn2BiSb2", "space_group": "R-3m", "property": "Mössbauer parameters", "of": {"nucleus": "121Sb"}, "method": {"name": "r²SCAN+rVV10", "program": "dft", "known_error": "In our tests its isomer shifts missed 16 measured ones by 0.5 mm/s on average, and its quadrupole couplings missed 83 measured ones of various elements, three of them Sb's, by 10% in the median."}, "notes": ["The parameters are for atoms at rest. Velocities are for the γ ray of 37.13 keV. The coupling is eQVzz, for the ground level's tabulated quadrupole moment Q of −543 mb (Stone, IAEA, INDC(NDS)-0833, 2021).", "The isomer shift is against InSb, from the density at the nucleus by a straight line that is fitted to the measured shifts of 16 sites. In our tests that line put InSb itself at +0.47 mm/s, and not at zero. How well it ranks similar crystals hasn't been tested.", "Spin–orbit coupling is left out, which can move the gradients at and beside Sn, Bi and Sb. In our tests it moved some heavy elements' by next to nothing, and Bi's in Bi₂Se₃ by over half."], "structure": {"cell": {"a": 4.332, "c": 27.386}, "sites": [["Sn", "6c", 0, 0, 0.2009], ["Bi", "3a", 0, 0, 0], ["Sb", "6c", 0, 0, 0.4044]], "relaxed_in": "r²SCAN+rVV10", "starting_structure": "a calculated one from the Alexandria database"}, "values": {"sites": {"Sb": {"isomer_shift_mm_per_s": -1.46, "quadrupole_coupling_mm_per_s": -1.67, "Vzz_1e21_V_per_m2": 3.82, "asymmetry": 0, "Vzz_axis": "along c"}}}, "ground_state": {"method": "r²SCAN+rVV10", "program": "dft", "energy_above_hull_meV_per_atom": 44, "magnetic_order": "none"}, "notes_on_the_results": {"notes": ["By Löwdin's projections, Sb's valence shell holds 1.70 s and 3.34 p electrons, of which the p orbital along the axis of Vzz holds 1.09 electrons, and the two across it 1.12 each on average. These counts move charge from anions to cations, so they compare only between sites with like neighbours, and to about 0.03 electron. In our tests an imbalance of under 0.2 electron followed the gradient poorly. In a few test crystals an s electron was worth about −19 mm/s of shift, and a p electron +1."]}, "run_times": {"this_property": ["r²SCAN+rVV10 single point with electric field gradients (5 atoms, 3,200 k-points): 11 s on 16 vCPUs (AMD EPYC).", "r²SCAN+rVV10 single point with electric field gradients (5 atoms, 1,350 k-points): 20 s on 4 vCPUs (AMD EPYC).", "r²SCAN+rVV10 single point (5 atoms, 722 k-points): 19 s on 4 vCPUs (AMD EPYC).", "Together these used 5.5 vCPU-minutes."]}}